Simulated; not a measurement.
{"title": "On fluorinated α-Al₂O₃(0001), with 10.2 F per nm², one Al atom takes 2 OCH₃ in exchange for the surface's halide", "sort": "ligand exchange", "process": "A model of a step in thermal atomic layer etching. Materials and reagents are varied systematically, so this pair needn't be a known or workable etch.", "surface": "fluorinated α-Al₂O₃(0001), with 10.2 F per nm². The reacting atom is one of the top Al atoms, chosen for its bonds to F. As prepared it has 2 O and 2 F as neighbours, of which 1 F is terminal. But the starting surface here is a rebuilt form that a search found, 0.97 eV below the prepared one in r²SCAN+rVV10, in which the Al atom has moved 5.5 Å and has 3 F and 3 O as neighbours.", "notation": "Each energy is that of its equation's right side less the left, so it's negative where energy is released. What isn't in square brackets is a gas.", "series": [{"series": "On fluorides and fluorinated surfaces, a metal atom takes 2 OCH₃ in exchange for the surface's halide", "what_changes": "the surface", "here": "fluorinated α-Al₂O₃(0001), with 10.2 F per nm²"}, {"series": "On surfaces of Al₂O₃ that end in a halide, a metal atom takes 2 OCH₃ in exchange for the surface's halide", "what_changes": "the face or the site", "here": "fluorinated α-Al₂O₃(0001), with 10.2 F per nm²"}, {"series": "On fluorinated α-Al₂O₃(0001), with 10.2 F per nm², one Al atom takes 2 of an anionic ligand in exchange for the surface's halide", "what_changes": "the ligand", "here": "OCH₃"}, {"series": "On fluorinated α-Al₂O₃(0001), with 10.2 F per nm², one Al atom takes one OCH₃ after another", "what_changes": "their number", "here": 2}], "method": {"slab": "The slab was cut from the bulk crystal, with 4 Al–O₃–Al layers, of which the lowest is held. Some of the top layer's O were each exchanged for two F, at places that were sought with the learned potential PET-MAD and ranked in r²SCAN+rVV10. Its back has the same ending, which is held too. For this record DFT relaxed all but the 42 held atoms of the slab's 154 (Al₅₆O₇₀F₂₈), in a periodic cell of 12.58 by 12.58 Å at 120° (1.37 nm²) that is 30 Å high.", "dft": "Plane-wave PAW DFT in our DFT code, with a cutoff of 570 eV (around which the plane waves fade out), the Γ point alone, Gaussian smearing of 0.02 eV and a dipole correction. Each gas is one molecule in a box, at the same cutoff. Structures were converged on r²SCAN+rVV10's own forces, to 0.03 eV/Å unless a doubt says otherwise, by our optimiser, in which a learned potential only chooses the next point. Each energy is then a single point with a search for lower electronic states, magnetic ones included. The values in HSE06-D3(BJ), rev-vdW-DF2, RPBE and ωB97M-V are such single points on r²SCAN+rVV10's structures, and not those methods' own minima or saddles. RPBE has no dispersion term, so can put a state that dispersion binds, as it does a large adsorbed molecule, far too high.", "search": "Each changed surface was searched with the potential PET-MAD-S 1.6, learned from r²SCAN without spin, with D3(BJ) added, in 432 to 672 relaxations from random starts, short hot dynamics, ligands placed anew and hops of anions. Only forms in which every ligand is whole and bonded to the reacting atom, and no other metal atom has moved by over 1.6 Å, were counted. Those counts include a deeper search, from new starts and with more moves of anions, for the starting surface, the surface with 1 OCH₃ on its Al atom and 1 F fewer, the surface with 2 OCH₃ on its Al atom and 2 F fewer and the surface without its Al atom and 3 F. The prepared surface stays the start unless DFT puts another form over 0.1 eV lower. A further search began from a form of the state before that DFT had relaxed. The vacancy was also searched without the limit on moves, which found nothing over 0.1 eV below the given form. More starts were then made from these states' forms and their relatives' (with other ligands, or more or fewer, on this slab or a like one), and most were first relaxed and ranked with a second learned potential. Such a start led DFT to the given form of [the starting surface] and [the surface without its Al atom and 3 F]. This record's counts and times leave out that ranking, and the starts that weren't kept. Molecules' shapes and spins were searched with the learned potential OrbMol-v2. DFT relaxed the lowest one or few of each, and its own lowest is given. A lower form may exist."}, "known_errors": ["This sort missed our check against the temperatures at which chlorosilanes and TiCl₄ begin to etch fluoride powders, which tests only an order. Over 17 cases, the energy of an atom's whole removal from one flat face in r²SCAN+rVV10 put 28 of 38 like pairs (74%) in the measured order, where the mark was 75% and chance gives 50%. Those cases rest on seven slabs, and no other ligand or sort of surface was tested.", "A search with twice the effort and another seed led DFT to a form of one of the changed surfaces over 0.1 eV lower in 11 of 46 repeated cases (by up to 1.33 eV). Those repeats were made without any deeper search. On halides, slabs with 1.5 to 2.1 times the atoms changed 12 cases' energies by 0.076 eV on average (2.1% of their mean size), and by at most 0.22. VASP, on the same structures and where it found the same total moments, changed 26 cases' energies by 0.035 eV on average (1.3% of their mean size), and by at most 0.18. A finer k-mesh changed 24 cases' energies by 0.007 eV on average (0.2% of their mean size), and by at most 0.08.", "With two or more ligands on the atom, one search alone can miss a far lower form. ", "Molecules and crystals passed our check of the changes between like cases, against measured or tabulated enthalpies, which include the vibrations that these energies lack. r²SCAN+rVV10's mean errors, with their shares of the enthalpies' mean size, were 0.17 eV (5%) for 19 sublimations of halides, 0.10 eV (9%) for 13 gaseous dimers and adducts, 0.31 eV (33%) for 9 gas reactions that each exchange two to four F for Cl (half of it from InF₃ alone) and 0.33 eV (35%) for 4 reactions that form gaseous acetylacetonates. In the first two groups its values mostly lie above the enthalpies. On r²SCAN+rVV10's structures the four shares were 4, 8, 50 and 52% in HSE06-D3(BJ); 11, 10, 39 and 46% in rev-vdW-DF2; 43, 42, 41 and 53% in RPBE; 4, 5, 35 and 24% in ωB97M-V.", "Energies are electronic ones, extrapolated to no smearing, with no zero-point, thermal or entropy terms and no spin–orbit coupling. They hold for this slab and coverage, and the slab's size wasn't varied for this case.", "These are differences between minima. No barrier was calculated, nor any decomposition of the ligands, and each gas is the one written molecule, though some would condense or form larger ones."], "values": [{"quantity": "energy to take up the last ligand from its acid", "definition": "[the surface with 1 OCH₃ on its Al atom and 1 F fewer] + CH₃OH → [the surface with 2 OCH₃ on its Al atom and 2 F fewer] + HF", "eV": {"r²SCAN+rVV10": -0.13, "HSE06-D3(BJ)": -0.21, "rev-vdW-DF2": -0.15, "RPBE": 0.17, "ωB97M-V": -0.19}, "agreement": "The 4 methods with dispersion agree on the sign, and span 0.08 eV, or 62% of r²SCAN+rVV10's value. RPBE, without dispersion, has the opposite sign to r²SCAN+rVV10."}, {"quantity": "energy for the atom to leave with its ligands", "definition": "[the surface with 2 OCH₃ on its Al atom and 2 F fewer] → [the surface without its Al atom and 3 F] + AlF(OCH₃)₂", "eV": {"r²SCAN+rVV10": 5.9, "HSE06-D3(BJ)": 5.84, "rev-vdW-DF2": 5.33, "RPBE": 3.85, "ωB97M-V": 5.83}, "agreement": "The 4 methods with dispersion agree on the sign, and span 0.57 eV, or 10% of r²SCAN+rVV10's value. RPBE, without dispersion, has the same sign as r²SCAN+rVV10."}, {"quantity": "energy for the atom to leave as its plain halide", "definition": "[the starting surface] → [the surface without its Al atom and 3 F] + AlF₃", "eV": {"r²SCAN+rVV10": 4.46, "HSE06-D3(BJ)": 4.29, "rev-vdW-DF2": 3.89, "RPBE": 2.86, "ωB97M-V": 4.3}, "agreement": "The 4 methods with dispersion agree on the sign, and span 0.57 eV, or 13% of r²SCAN+rVV10's value. RPBE, without dispersion, has the same sign as r²SCAN+rVV10."}, {"quantity": "energy of the whole removal from this site", "definition": "[the starting surface] + 2 CH₃OH → [the surface without its Al atom and 3 F] + AlF(OCH₃)₂ + 2 HF", "eV": {"r²SCAN+rVV10": 5.46, "HSE06-D3(BJ)": 5.24, "rev-vdW-DF2": 4.85, "RPBE": 3.93, "ωB97M-V": 5.27}, "agreement": "The 4 methods with dispersion agree on the sign, and span 0.61 eV, or 11% of r²SCAN+rVV10's value. RPBE, without dispersion, has the same sign as r²SCAN+rVV10."}, {"quantity": "dimerisation energy of the product", "definition": "2 AlF(OCH₃)₂ → (AlF(OCH₃)₂)₂", "eV": {"r²SCAN+rVV10": -3.08, "HSE06-D3(BJ)": -2.96, "rev-vdW-DF2": -2.76, "RPBE": -2.26, "ωB97M-V": -2.99}, "agreement": "The 4 methods with dispersion agree on the sign, and span 0.32 eV, or 10% of r²SCAN+rVV10's value. RPBE, without dispersion, has the same sign as r²SCAN+rVV10."}, {"quantity": "energy to take up the last ligand from another reagent", "definition": "[the surface with 1 OCH₃ on its Al atom and 1 F fewer] + Si(CH₃)₃(OCH₃) → [the surface with 2 OCH₃ on its Al atom and 2 F fewer] + SiF(CH₃)₃", "eV": {"r²SCAN+rVV10": -0.68, "HSE06-D3(BJ)": -0.72, "rev-vdW-DF2": -0.65, "RPBE": -0.44, "ωB97M-V": -0.71}, "agreement": "The 4 methods with dispersion agree on the sign, and span 0.07 eV, or 10% of r²SCAN+rVV10's value. RPBE, without dispersion, has the same sign as r²SCAN+rVV10."}, {"quantity": "energy of the whole removal from this site by that reagent", "definition": "[the starting surface] + 2 Si(CH₃)₃(OCH₃) → [the surface without its Al atom and 3 F] + AlF(OCH₃)₂ + 2 SiF(CH₃)₃", "eV": {"r²SCAN+rVV10": 4.37, "HSE06-D3(BJ)": 4.22, "rev-vdW-DF2": 3.84, "RPBE": 2.7, "ωB97M-V": 4.24}, "agreement": "The 4 methods with dispersion agree on the sign, and span 0.53 eV, or 12% of r²SCAN+rVV10's value. RPBE, without dispersion, has the same sign as r²SCAN+rVV10."}], "states": {"about": "All of these are r²SCAN+rVV10's, unless a key names another method. An atom's number is its place in the cell, and a bonded neighbour is any atom within about 1.3 times the sum of the covalent radii. A slab's gap and edges are those of the whole thin slab at its k-points, surface states and underside included, so they aren't the material's own. Where a molecule has no bound empty level, its LUMO is a state of its box. The dipole is the whole cell's, and is positive where its positive end is on top. Numbers differ from state to state. Positions are those of the reacting atom, its ligands and their bonded neighbours, or of the atoms around a vacancy, with the vacuum along +z.", "each": [{"state": "the starting surface", "formula": "Al₅₆O₇₀F₂₈", "other_starts_relaxed_by_dft_lie_higher_by_eV": [0.2, 0.27, 0.4, 0.97], "bonded_neighbours_Å": {"Al144": "F136 1.73, F149 1.85, F150 1.91, O127 1.89, O125 1.92, O121 1.93"}, "bonds_that_tie_it_to_the_surface_Å": {"Al144": [1.73, 1.85, 1.89, 1.91, 1.92, 1.93]}, "bader_charges_e": {"Al144": 2.62}, "gap_eV": {"r²SCAN+rVV10": 5.84, "HSE06-D3(BJ)": 6.89}, "band_edges_from_the_vacuum_eV": {"r²SCAN+rVV10": {"highest_filled": -8.89, "lowest_empty": -3.05}, "HSE06-D3(BJ)": {"highest_filled": -9.8, "lowest_empty": -2.9}}, "dipole_e_Å": 0.89, "positions_Å": "O121 10.51 3.51 14.92; O125 9.64 1.13 14.73; O127 12.09 1.51 14.76; F136 9.49 2.67 16.96; Al144 10.77 1.96 16.04; F149 10.54 0.27 16.77; F150 12.40 2.51 16.88"}, {"state": "the surface with 1 OCH₃ on its Al atom and 1 F fewer", "formula": "Al₅₆CH₃O₇₁F₂₇", "other_starts_relaxed_by_dft_lie_higher_by_eV": [0.19, 0.29, 0.29, 1.66, 1.68, 1.69, 1.69], "bonded_neighbours_Å": {"Al144": "F136 1.74, F152 1.87, O127 1.89, O154 1.89, O125 1.94, O121 1.95"}, "bonds_that_tie_it_to_the_surface_Å": {"Al144": [1.74, 1.87, 1.89, 1.94, 1.95]}, "ligands'_bonds_to_metal_atoms_Å": ["OCH₃: O154–Al144 1.89, O154–Al145 1.80"], "rise_from_its_starting_place_Å": 0.02, "bader_charges_e": {"Al144": 2.61, "O154": -1.46, "sum over the ligands": -0.83}, "gap_eV": {"r²SCAN+rVV10": 5.9, "HSE06-D3(BJ)": 6.98}, "dipole_e_Å": 1.32}, {"state": "the surface with 2 OCH₃ on its Al atom and 2 F fewer", "formula": "Al₅₆C₂H₆O₇₂F₂₆", "other_starts_relaxed_by_dft_lie_higher_by_eV": [0.2, 0.32, 2.25, 2.25, 2.26], "bonded_neighbours_Å": {"Al144": "F136 1.75, O158 1.87, O127 1.91, O153 1.91, O125 1.93, O121 2.00"}, "bonds_that_tie_it_to_the_surface_Å": {"Al144": [1.75, 1.91, 1.93, 2.0]}, "ligands'_bonds_to_metal_atoms_Å": ["OCH₃: O153–Al144 1.91, O153–Al145 1.80", "OCH₃: O158–Al143 1.81, O158–Al144 1.87"], "rise_from_its_starting_place_Å": 0.05, "bader_charges_e": {"Al144": 2.6, "O153": -1.46, "O158": -1.46, "sum over the ligands": -1.68}, "gap_eV": {"r²SCAN+rVV10": 5.92, "HSE06-D3(BJ)": 7.01}, "band_edges_from_the_vacuum_eV": {"r²SCAN+rVV10": {"highest_filled": -7.99, "lowest_empty": -2.07}, "HSE06-D3(BJ)": {"highest_filled": -8.87, "lowest_empty": -1.87}}, "dipole_e_Å": 1.62, "positions_Å": "O121 10.51 3.51 14.90; O125 9.64 1.13 14.75; O127 12.10 1.51 14.76; F136 9.50 2.70 16.97; Al143 9.90 -0.56 15.31; Al144 10.79 1.92 16.09; Al145 13.43 2.44 15.44; O153 12.40 2.54 16.91; C154 12.44 3.53 17.98; H155 11.98 4.46 17.64; H156 11.88 3.14 18.83; H157 13.47 3.71 18.26; O158 10.51 0.23 16.83; C159 11.32 -0.42 17.84; H160 12.30 -0.67 17.44; H161 11.41 0.25 18.69; H162 10.82 -1.33 18.16"}, {"state": "CH₃OH", "formula": "CH₄O", "bonded_neighbours_Å": {"H1": "O2 0.96"}, "bader_charges_e": {"H1": 0.56, "O2": -1.11}}, {"state": "HF", "formula": "HF", "bonded_neighbours_Å": {"H1": "F2 0.92"}, "bader_charges_e": {"H1": 0.72, "F2": -0.72}}, {"state": "the surface without its Al atom and 3 F", "formula": "Al₅₅O₇₀F₂₅", "other_starts_relaxed_by_dft_lie_higher_by_eV": [0.55, 0.56, 0.66, 0.76, 0.76, 0.93], "bonded_neighbours_Å": {"O125": "Al143 1.69, Al119 1.81, Al106 1.92", "O127": "Al144 1.74, Al113 1.78, Al106 1.87", "O121": "Al141 1.74, Al117 1.78, Al106 1.86", "Al141": "F147 1.64, F134 1.88, O133 1.74, O121 1.74", "Al143": "O125 1.69, O120 1.70, O129 1.71", "F148": "Al144 1.64", "Al119": "O133 1.77, O125 1.81, O88 1.90, O101 1.94, O98 2.00, F136 1.81", "F136": "Al119 1.81, Al110 1.83"}, "gap_eV": {"r²SCAN+rVV10": 5.66, "HSE06-D3(BJ)": 6.65}, "dipole_e_Å": 0.97, "positions_Å": "Al119 8.04 1.61 13.92; O121 10.47 3.60 14.77; O125 9.54 1.13 14.81; O127 12.18 1.55 14.78; F136 6.96 0.37 14.67; Al141 8.96 3.99 15.53; Al143 9.84 -0.53 15.00; F148 13.44 2.67 17.14"}, {"state": "AlF(OCH₃)₂", "formula": "AlC₂H₆O₂F", "other_starts_relaxed_by_dft_lie_higher_by_eV": [0.05], "bonded_neighbours_Å": {"Al1": "F2 1.64, O3 1.67, O8 1.67"}, "bader_charges_e": {"Al1": 2.56, "F2": -0.88, "O3": -1.43, "O8": -1.43}, "homo_lumo_gap_eV": {"r²SCAN+rVV10": 5.82, "HSE06-D3(BJ)": 6.63}, "positions_Å": "Al1 7.56 8.55 7.93; F2 6.90 8.56 6.43; O3 7.73 7.08 8.72; C4 8.24 6.74 9.99; H5 8.55 7.62 10.57; H6 7.48 6.20 10.55; H7 9.11 6.09 9.87; O8 8.06 9.97 8.66; C9 8.05 11.33 8.26; H10 7.45 11.91 8.96; H11 9.07 11.72 8.28; H12 7.64 11.46 7.26"}, {"state": "AlF₃", "formula": "AlF₃", "bonded_neighbours_Å": {"Al1": "F4 1.63, F3 1.63, F2 1.63"}, "bader_charges_e": {"Al1": 2.6, "F4": -0.87}}, {"state": "(AlF(OCH₃)₂)₂", "formula": "Al₂C₄H₁₂O₄F₂", "other_starts_relaxed_by_dft_lie_higher_by_eV": [0.07], "bonded_neighbours_Å": {"Al1": "F2 1.65, O3 1.68, O8 1.81, O15 1.82", "Al13": "F14 1.65, O20 1.68, O15 1.81, O8 1.82"}, "bader_charges_e": {"Al1": 2.59, "Al13": 2.59, "F14": -0.88, "O20": -1.43}}, {"state": "Si(CH₃)₃(OCH₃)", "formula": "SiC₄H₁₂O", "bonded_neighbours_Å": {"Si1": "O14 1.65, C6 1.86, C10 1.87, C2 1.87"}, "bader_charges_e": {"Si1": 3.05, "C10": -0.73, "O14": -1.42}}, {"state": "SiF(CH₃)₃", "formula": "SiC₃H₉F", "bonded_neighbours_Å": {"Si1": "F2 1.61, C11 1.86, C3 1.86, C7 1.86"}, "bader_charges_e": {"Si1": 3.06, "F2": -0.88, "C11": -0.75}}]}, "run_times": ["r²SCAN+rVV10 relaxation in our DFT code, with the learned potential PET-MAD choosing the steps, 35 runs (150 to 162 atoms): 62 to 665 s each on 16 vCPUs (AMD EPYC, AMD EPYC 9755, Intel Xeon, Intel Xeon 6975P-C).", "r²SCAN+rVV10 single point in our DFT code, with a search for lower electronic states, 34 runs (150 to 162 atoms): 54 to 236 s each on 16 vCPUs (AMD EPYC, AMD EPYC 9755, Intel Xeon, Intel Xeon 6975P-C).", "search for low forms with the learned potential PET-MAD and D3(BJ), 12 runs (150 to 162 atoms): 1,016 to 7,473 s each on 16 vCPUs (AMD EPYC, Intel Xeon).", "search for low forms with the learned potential PET-MAD and D3(BJ), 2 runs (154 atoms): 2,964 to 3,187 s each on 32 vCPUs (AMD EPYC, Intel Xeon).", "rev-vdW-DF2 single point in our DFT code, with a search for lower electronic states, 5 runs (150 to 162 atoms): 57 to 110 s each on 16 vCPUs (AMD EPYC, AMD EPYC 9755).", "RPBE single point in our DFT code, with a search for lower electronic states, 5 runs (150 to 162 atoms): 62 to 133 s each on 16 vCPUs (AMD EPYC 9755, Intel Xeon).", "HSE06-D3(BJ) single point in our DFT code, with a search for lower electronic states, 3 runs (150 to 154 atoms): 13 to 21 s each on one H100.", "ωB97M-V single point in our DFT code, with a search for lower electronic states, 3 runs (150 to 154 atoms): 32 to 36 s each on one H100.", "HSE06-D3(BJ) single point in our DFT code, with a search for lower electronic states, 2 runs (158 to 162 atoms): 305 to 675 s each on 16 vCPUs (AMD EPYC, Intel Xeon).", "ωB97M-V single point in our DFT code, with a search for lower electronic states, 2 runs (158 to 162 atoms): 867 to 1,573 s each on 16 vCPUs (AMD EPYC, Intel Xeon).", "search for a molecule's low forms with the learned potential OrbMol-v2, 7 runs (2 to 23 atoms): 9 to 156 s each on 8 vCPUs (AMD EPYC, Intel Xeon).", "r²SCAN+rVV10 relaxation of a molecule in our DFT code, with the learned potential OrbMol-v2 choosing the steps, 9 runs (2 to 24 atoms): 12 to 72 s each on 16 vCPUs (AMD EPYC).", "r²SCAN+rVV10 single point of a molecule in our DFT code, with a search for lower electronic states, 7 runs (2 to 18 atoms): 29 to 86 s each on 8 vCPUs (AMD EPYC).", "rev-vdW-DF2 single point of a molecule in our DFT code, with a search for lower electronic states, 6 runs (2 to 18 atoms): 18 to 58 s each on 8 vCPUs (AMD EPYC).", "RPBE single point of a molecule in our DFT code, with a search for lower electronic states, 6 runs (2 to 18 atoms): 9 to 18 s each on 8 vCPUs (AMD EPYC).", "HSE06-D3(BJ) single point of a molecule in our DFT code, with a search for lower electronic states, 4 runs (2 to 14 atoms): 19 to 38 s each on 8 vCPUs (AMD EPYC).", "ωB97M-V single point of a molecule in our DFT code, with a search for lower electronic states, 3 runs (2 to 6 atoms): 63 to 80 s each on 8 vCPUs (AMD EPYC).", "HSE06-D3(BJ) single point of a molecule in our DFT code, with a search for lower electronic states, 3 runs (12 to 24 atoms): 10 to 11 s each on one H200.", "ωB97M-V single point of a molecule in our DFT code, with a search for lower electronic states, 4 runs (12 to 24 atoms): 18 to 24 s each on one H200.", "r²SCAN+rVV10 single point of a molecule in our DFT code, with a search for lower electronic states, 2 runs (24 atoms): 41 to 112 s each on 16 vCPUs (AMD EPYC, Intel Xeon).", "rev-vdW-DF2 single point of a molecule in our DFT code, with a search for lower electronic states (24 atoms): 36 s on 16 vCPUs (AMD EPYC).", "RPBE single point of a molecule in our DFT code, with a search for lower electronic states (24 atoms): 25 s on 16 vCPUs (Intel Xeon).", "a run of our DFT code that needed more memory (14 atoms): 55 s on 8 vCPUs (AMD EPYC)."]}